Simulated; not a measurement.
{"formula": "Hg3RuO2F6", "space_group": "P-3m1", "property": "refractive index and optical absorption", "method": {"name": "r²SCAN+rVV10 by independent particles, moved to HSE06's gap, without excitons, local fields, phonons or spin–orbit coupling", "program": "dft", "known_error": "In our test on PbTe, whose gap spin–orbit coupling nearly closes, this method falsely made it a solar cell of 28% efficiency."}, "notes": ["Spin–orbit coupling, which is left out, may change the gap and this spectrum.", "The onsets share the error of HSE06's gap. In our one test on a magnet of a 4d or 5d metal HSE06's gap was about 2 eV wider than the measured one, and in 44 magnetic insulators of 3d metals it missed by 0.7 eV on average.", "The remaining notes are on the crystal's structure and ground state.", "The ground state's two gaps alone don't show whether spin–orbit coupling has inverted the bands.", "Without a U, the gap in r²SCAN+rVV10 of a compound with moments on an open d shell can be several times too narrow.", "With spin–orbit coupling a gap in r²SCAN+rVV10 is usually too narrow, unless the bands are inverted, so it needn't be nearer the real one than the gap without.", "The magnetic orders were compared without spin–orbit coupling, which is strong on Ru, and can change which is lowest.", "r²SCAN+rVV10 can choose the wrong magnetic order, or give one to a crystal that really has none."], "caution": "Some of these results are doubtful; see the notes after them.", "structure": {"cell": {"a": 6.85, "c": 4.919}, "sites": [["Hg", "3e", 0.5, 0, 0], ["Ru", "1b", 0, 0, 0.5], ["O", "2d", "1/3", "2/3", 0.1141], ["F", "6i", 0.136, 0.864, 0.7134]], "relaxed_in": "r²SCAN+rVV10", "starting_structure": "a calculated one, made by putting other elements into a structure from the Materials Project or the Crystallography Open Database and relaxing it with the learned potential PET-OMat"}, "values": {"refractive_index_at_long_wavelengths": 1.8, "electronic_permittivity": 3.26, "refractive_index_at_589_nm": 1.85, "refractive_index_at_589_nm_by_polarisation": {"across c": 1.9, "along c": 1.74}, "birefringence_at_long_wavelengths": 0.145, "birefringence_at_589_nm": 0.163, "abbe_number": null, "onset_of_direct_absorption_at_1_per_μm_eV": 2.48, "onset_above_band_gap_eV": 0.0, "onset_of_direct_absorption_at_10_per_μm_eV": 3.98, "direct_absorption_at_589_nm_per_μm": 0, "efficiency_of_an_ideal_solar_cell_0.5_μm_thick_by_direct_absorption_percent": 2.6}, "ground_state": {"method": "r²SCAN+rVV10", "program": "dft", "energy_above_hull_meV_per_atom": 104, "magnetic_order": "antiferromagnetic"}, "notes_on_the_results": {"notes": ["Spin–orbit coupling takes much of r²SCAN+rVV10's gap, so this spectrum, which lacks it, may be far from the real one.", "Every transition is moved up by 1.83 eV, which makes the least direct gap 2.48 eV, as in HSE06. That is also its band gap.", "The transition across r²SCAN+rVV10's least direct gap is forbidden or nearly so: its Kane energy 2|p|²/m is under 0.01 eV. No transition at that point up to 3.0 eV higher has a mean Kane energy of 1 eV.", "Some polarisation reaches 1 per μm at 2.48 eV, but from 2.57 to 3.90 eV none does, and only at 3.93 eV do they all. By axis, it is first reached at 2.48 eV across c and 3.91 eV along c. In between, the strongest absorption falls back to 0.05 per μm, at 2.62 eV.", "Up to 9 eV, the mean ε₂, smoothed by 0.1 eV, has peaks of 0.57 at 4.0 eV, 1.4 at 4.9 eV, 4.5 at 6.6 eV and 5.0 at 7.2 eV.", "The mean index doesn't rise from 656 nm to 486, where it is 1.84 and 1.81, so it has no Abbe number.", "Sunlight (AM1.5G) offers 6.4 mA/cm² above the band gap of 2.48 eV, of which a film 500 nm thick on a mirror, with no reflection at its front, absorbs 1.3. With only the radiative loss of a perfect absorber with that gap, a film's efficiency would be 2.6%. That is as uncertain as the absorption near the edge.", "The shift exceeds the gap that it corrects, so the strength of the absorption near the edge is uncertain. Where that absorption is strong, the index is uncertain too, even at long wavelengths. In a magnet one shift for all transitions is crude, and those within an ion's own shell, which colour many such crystals, are missing. Local fields would lower the index and the absorption most for light polarised perpendicular to its layers. In our tests on four layered semiconductors, that index less the one within the layers was 0.2 to 0.6 too high, so a large birefringence may be half the real one, and a small one many times too small or of the wrong sign. If p, d or f levels of Hg form a band edge, spin–orbit coupling mixes them, which can brighten a weak or forbidden transition, though not one that parity forbids, and can shrink the spread between polarisations.", "A weaker band lies below the main absorption, and the onset at 1 per μm may be either's."]}, "run_times": {"this_property": ["HSE06 single point with band energies (24 atoms, 18 k-points, bands at 2 k-points, spin-polarised): 48 s on 16 vCPUs (Intel Xeon).", "r²SCAN+rVV10 single point with independent-particle optics (24 atoms, 144 k-points, 221 bands, k·p interpolation between the k-points, spin-polarised): 73 s on 16 vCPUs (Intel Xeon).", "r²SCAN+rVV10 single point with independent-particle optics (24 atoms, 144 k-points, 1 k-point for the optics, 43 empty bands, spin-polarised): 53 s on 16 vCPUs (Intel Xeon).", "Together these used 46 vCPU-minutes."]}}